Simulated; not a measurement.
{"formula": "La2RuOsP2O2", "space_group": "P-4m2", "property": "optical response and colour of a metal", "method": {"name": "r²SCAN", "program": "dft", "known_error": "In our tests on 21 metals, its reflectance near 633 nm missed the measured one by 4 percentage points in the median, but by 19 to 28 in copper, TiN and AuAl₂, and in an earlier test by 38 in VN."}, "notes": ["The spectrum is that of independent particles, without local fields or spin–orbit coupling. The free electrons' damping isn't calculated, but taken as 0.1 eV. The transitions between bands are smeared by 0.1 eV, and their lifetimes, which would smooth peaks and dips, are left out.", "A reflectance is a flat surface's at normal incidence, and the colour is that of its mirror reflection in daylight. They and ε are means over polarisations. The film is free-standing and has that mean ε, and the sunlight is AM1.5G. The sphere is far smaller than the wavelength, and a value for a range is a mean over photon energy.", "r²SCAN misplaces the f levels of La, so the transitions from or to them are unreliable.", "The lowest plasmon is taken as the first energy at which ε₁ rises through zero with an ε₂ under 2, or under 5 if that zero is sharp. The strongest peak of energy loss can lie far higher. Over 8 eV ε₁ often grazes zero, so the plasmon can be many eV wide, and another zero could have counted. Its energy hasn't been tested against measurement."], "structure": {"cell": {"a": 4.05, "c": 8.517}, "sites": [["La", "2g", 0, 0.5, 0.3555], ["Ru", "1a", 0, 0, 0], ["Os", "1b", 0.5, 0.5, 0], ["P", "2g", 0, 0.5, 0.864], ["O", "1c", 0.5, 0.5, 0.5], ["O", "1d", 0, 0, 0.5]], "relaxed_in": "r²SCAN", "starting_structure": "a calculated one from the Open Quantum Materials Database"}, "values": {"unscreened_plasma_energy_of_free_electrons_eV": 2.67, "least_unscreened_plasma_energy_over_polarisations_eV": 0.31, "polarisation_of_plasmon_and_onset": "across c", "lowest_plasmon_eV": 16.24, "interband_onset_eV": null, "reflectance_percent": {"450 nm": 36, "550 nm": 39, "633 nm": 47, "650 nm": 46}, "permittivity_at_633_nm": {"ε1": 12, "ε2": 18}, "interband_ε2": {"0.5 eV": 0.39, "0.75 eV": 2.5, "1 eV": 3.5, "1.25 eV": 3.3, "1.5 eV": 4.6, "2 eV": 18, "3 eV": 8.5, "5 eV": 5.0}, "colour_CIELAB": {"L*": 70, "a*": 5, "b*": 7, "C*": 8}, "sunlight_absorbed_by_an_opaque_piece_percent": 63, "daylight_through_a_10_nm_film_percent": 34, "width_of_hyperbolic_range_eV": 0.38, "absorption_of_a_small_sphere_in_water_um2_per_um3": {"400 to 700 nm": 14, "700 to 1350 nm": 3.2}, "mean_interband_ε2_from_800_to_2500_nm": 3.0}, "ground_state": {"method": "r²SCAN", "program": "dft", "energy_above_hull_meV_per_atom": 0, "magnetic_order": "none"}, "notes_on_the_results": {"notes": ["The free electrons' plasma energy is 2.67 eV (3.3 across c and 0.3 along c). The plasmon is given for light polarised across c, where the crystal conducts best. That polarisation's ε₁ first rises through zero at 0.80 eV, but with an ε₂ of 6.5 that is too damped to count as a plasmon. The lowest zero that is sharp, or has little loss, is the plasmon at 16.24 eV.", "Up to 8 eV, the mean ε₂ of the transitions between bands has local peaks of 18 at 2.0 eV and 7.6 at 7.4 eV. For light polarised across c, the ε₂ of the transitions between bands is already over 1 at 0.3 eV, the lowest energy that is looked at, so no onset is given. A clear window, in which it stays under 1 just above the plasmon, is looked for only where the plasmon lies under 5 eV.", "At 633 nm, depending on the polarisation, it reflects 48% across c and 45% along c, a contrast of 2 points by the unrounded values.", "Between 0.5 and 5 eV, a small sphere of it in water absorbs with its most prominent peak at 4.08 eV, where its cross-section for each volume is 40 μm² per μm³ and ε is 0.05 + 6.2i for the polarisation that absorbs most. The sphere's plasmon needs ε₁ near −3.5 and a small ε₂.", "From 0.3 eV, the lowest energy that is looked at, to 0.68 eV the crystal is hyperbolic: ε₁ is negative for one polarisation and positive for another, and in both larger in size than ε₂. The loss matters least at 0.46 eV, where ε is −37 + 11i across c and 9.8 + 0.18i along c. Its upper end is set by the negative ε₁, and just beyond it ε is −5.3 + 5.7i across c."]}, "run_times": {"this_property": ["r²SCAN single point with independent-particle optics (8 atoms, 432 k-points, 116 bands, k·p interpolation between the k-points): 1.9 min on 4 vCPUs (Intel Xeon)."]}}